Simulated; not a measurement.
{"formula": "CsGdNiS3", "space_group": "P2_1/m", "property": "band gap", "method": {"name": "HSE06, without phonons or spin–orbit coupling", "program": "dft", "known_error": "In our tests on 44 magnetic insulators of 3d metals, HSE06 missed the measured gap, mostly an edge of absorption, by 0.7 eV on average, and was usually too wide."}, "notes": ["Whether the gap is direct is judged in the zone of the magnetic cell, which is twice as large as the crystal's primitive cell and folds its bands.", "HSE06 can open a false gap in a magnetic chalcogenide, pnictide or intermetallic compound of V, Cr, Fe, Co or Ni that is really a metal, or make a real gap far too wide: in one of our tests three times the measured one.", "HSE06 with spin–orbit coupling isn't set up here for magnets.", "The remaining notes are on the crystal's structure and ground state.", "Without a U, r²SCAN+rVV10 can turn an insulating sulfide or selenide with moments into a metal, as r²SCAN did GaV₄S₈ in our tests, though most such metals had no gap in HSE06 either.", "r²SCAN+rVV10 can give a metal moments that are too large, or that the real one lacks, and can choose the wrong order."], "caution": "The crystal's structure or ground state is in some doubt; see the notes after the results.", "structure": {"cell": {"a": 9.431, "b": 3.957, "c": 9.478, "beta": 110.78}, "sites": [["Cs", "2e", 0.2073, 0.25, 0.2407], ["Gd", "2e", 0.6677, 0.25, 0.145], ["Ni", "2e", 0.0792, 0.25, 0.598], ["S", "2e", 0.1255, 0.25, 0.8472], ["S", "2e", 0.5281, 0.25, 0.84], ["S", "2e", 0.8293, 0.25, 0.46]], "relaxed_in": "r²SCAN+rVV10", "starting_structure": "a calculated one from the Open Quantum Materials Database"}, "values": {"band_gap_eV": 1.07, "gap_type": "indirect", "least_direct_gap_eV": 1.19, "band_gap_with_spin_orbit_eV": null}, "ground_state": {"method": "r²SCAN+rVV10", "program": "dft", "energy_above_hull_meV_per_atom": 72, "band_gap_eV": 0.0, "magnetic_order": "antiferromagnetic", "kind_of_order_is_decided_in_this_method": false}, "notes_on_the_results": {"notes": ["The structure was relaxed as a metal's, since r²SCAN+rVV10 leaves it no gap.", "The remaining notes are on the crystal's structure and ground state.", "The magnetic order is undecided, since the lowest states are too close to rank with confidence."]}, "run_times": {"this_property": ["HSE06 single point with band energies (24 atoms, 24 k-points, bands at 6 k-points, spin-polarised): 66 s on 32 vCPUs (AMD EPYC)."]}}